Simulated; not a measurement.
{"formula": "Cs2Ca2BiSb", "space_group": "P4mm", "property": "band gap", "method": {"name": "HSE06, without phonons or spin–orbit coupling, but for the values that name the coupling", "program": "dft", "known_error": "In our tests on 56 compounds of Tl, Pb or Bi, HSE06 without spin–orbit coupling missed the measured gap by 0.5 eV on average, and was usually too wide."}, "notes": ["HSE06's band edges were sought on its k-mesh, at points where the ground state's bands lie at or near their edges, and where its own levels pointed to a narrower gap. So a place that symmetry doesn't fix is usually taken from those bands, and is only rough.", "The change that spin–orbit coupling makes to the gap is from HSE06 made self-consistent with it.", "In our tests on 16 gaps under 4 eV, HSE06 with the coupling was 0.2 eV narrower than measured on average, and it can be 1 eV narrower in an ionic crystal.", "Coordinates of k are in the reciprocal axes of the conventional cell."], "values": {"band_gap_eV": 1.98, "gap_type": "indirect", "valence_top_at": "near k = (0.2, 0.2, 0)", "conduction_bottom_at": "Γ", "least_direct_gap_eV": 2.08, "least_direct_gap_at": "Γ", "band_gap_with_spin_orbit_eV": 1.58, "least_direct_gap_with_spin_orbit_eV": 1.63}, "structure": {"cell": {"a": 5.442, "c": 8.81}, "sites": [["Cs", "1a", 0, 0, 0], ["Cs", "1b", 0.5, 0.5, 0.2681], ["Ca", "2c", 0.5, 0, 0.6385], ["Bi", "1a", 0, 0, 0.4442], ["Sb", "1b", 0.5, 0.5, 0.8224]], "relaxed_in": "r²SCAN+rVV10", "starting_structure": "a calculated one from the Open Quantum Materials Database"}, "ground_state": {"method": "r²SCAN+rVV10", "program": "dft", "energy_above_hull_meV_per_atom": 1, "band_gap_eV": 1.85, "band_gap_with_spin_orbit_eV": 1.49, "magnetic_order": "none"}, "run_times": {"this_property": ["HSE06 single point with band energies, 2 runs (6 atoms): 5 s (18 k-points, bands at 1 k-point) and 14 s (75 k-points, bands at 5 k-points) on 16 vCPUs (Intel Xeon).", "HSE06+SOC single point with band energies (6 atoms, 18 k-points, bands at 1 k-point): 57 s on 16 vCPUs (Intel Xeon).", "Together these used 20 vCPU-minutes."]}}